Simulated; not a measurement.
{"film": "amorphous Ga–Zn oxide (Ga:Zn = 1:2)", "defect": "one added H", "method": "Plane-wave PAW DFT in VASP 6.6.1, with the potentials In_d, Ga_d_GW, Zn, O and H, at 450 eV, in a periodic amorphous cell of about 72 metal atoms, made self-consistent at the one k-point (¼, ¼, ¼). Each run begins with a rough one in PBEsol, which in a charged cell gives a BRMIX warning, as it starts from neutral atoms. Every run is a single point at a structure that r²SCAN relaxed in our DFT code, in a cell that a learned potential had quenched. A defect's structure is a minimum from a search about one site. It needn't be the lowest there, nor its charge the stable one. The cell has one defect for about 100 O, and a uniform background cancels any charge. Its O are matched to the perfect film's by the least movement, which also names any vacant site, and a distance from the defect is from the nearest of that site and its H. r²SCAN and LAK are meta-GGAs, and HSE06 is a screened hybrid. A shift is a core electron's binding energy, as XPS sees it, less its element's mean in the perfect cell. An initial-state shift has no hole, and is that of the depth of r²SCAN's 1s level, for the metals too. A shift with the hole comes from the cost in total energy of taking an electron from one atom's O 1s, In 3d, Ga 2p or Zn 2p shell and out of the cell, while the valence electrons relax, without spin, and the atoms and the other core electrons are held. That cost less the 1s level's depth is set against its mean over eight O, or two atoms of that metal, drawn at random from the perfect cell, and the difference is added to the initial-state shift. A defect's cell is aligned with the perfect one on the levels of the half of the atoms that lie furthest from the defect. The atoms described are any hydroxyl's O, the nearest metal to any H on metal and, where electrons are trapped, the nearby metal or pair of metals whose spheres gain most s electrons in r²SCAN. Beside an H, those must also match the metals that hold the electrons in our DFT code. If that leaves no O or no metal, the most changed one is added, which is that within 4 Å whose 1s level the defect moves most, up or down. In, Ga and Zn count as bonded to O within 2.65, 2.35 and 2.5 Å, and to H within 2.45, 2.2 and 2.25, and H to O within 1.3.", "film's_making": "The film is modelled by 7 cubic, periodic and stoichiometric cells of 156 atoms, with no surface and no hydrogen of their own. A learned potential cooled each from a melt, at 30 K/ps from 1,900 to 700 K, at no pressure. Most compositions were cooled more slowly, but those like this one then tend to crystallise. 1 more of this film's cells was dropped for beginning to crystallise. r²SCAN relaxed the cells to zero pressure, though a cube keeps a shear stress of about 1 GPa, and aged them: it put a vacancy (neutral, and +2) or a proton at each O, or a hydride beside each metal atom, relaxed, undid that and relaxed again, and kept any form that was over 0.04 eV lower with no O–O or metal–metal bond. A wider search can still find lower ones. A sputtered or ALD film isn't made so, and its structure may differ.", "known_errors": "An initial-state shift can have the wrong sign beside a defect: in our first 450 or so defects, r²SCAN's hole added 0.4 to 1.0 eV at a hydroxyl, and took 0.3 to 1.0 eV from a metal with trapped electrons, 0.2 ± 0.1 from a hydride's metal and 0.1 ± 0.2 from an O beside a vacancy. Beside a charged defect that was alone, with no free carriers, the shifts would be roughly 0.2 eV higher for each positive charge and lower for each negative one, which can be 100% of them, and that isn't added. The few drawn atoms leave the zero of the shifts with a hole unsure by about 0.04 eV, or 8% of a shift of 0.5 eV. In five defects' cells, a cutoff of 600 eV or four k-points moved r²SCAN's shifts by at most 0.01 eV, or 2% of their mean size. Between gases, such shifts were within about 5% of those of PySCF with all electrons, though each metal had only two or three gases. No larger cell was tried, and no second code has repeated a film.", "lab_check": "Against hydroxyls' measured O 1s shifts in eight crystalline hydroxides and oxyhydroxides, r²SCAN's were 14% (0.16 eV) off on average, mostly too small, which passes our bar of 25%. LAK's and HSE06's were 12% off. In amorphous InGaZnO₄, ZnGa₂O₄ and ZnAl₂O₄, seven separations of O 1s from a metal's line, less the same in that metal's own oxide, were 92% (0.23 eV) off in r²SCAN, which misses that bar, though the sources themselves scatter by 0.1 to 0.3 eV. The shifts of metal–metal bonds in GaSe and InSe had the right sign and were 33% too small, but are too few for a test. No shift at a vacancy or a hydride was checked.", "series": "XPS shifts: added H atoms in amorphous Ga–Zn oxide (Ga:Zn = 1:2)", "cell": {"name": "cell 6, site 147", "atoms_with_no_defect": "Ga24 Zn48 O84", "side_Å": 12.54, "film's_density_g/cm³": 5.14}, "charge": "−1", "hydrogen_is": "a hydroxyl", "atoms_within_4_Å_of_the_defect_or_described_below,_by_their_numbers_in_this_cell,_xyz_in_Å": "H 156: 0.00 0.00 0.00; O 133: -0.01 -0.19 -0.95; Zn 35: -0.94 0.27 1.92; O 84: -1.32 1.70 0.61; Zn 48: 2.14 0.08 -0.97; Zn 26: -0.05 -2.27 -0.73; Zn 68: -1.63 0.96 -1.46; O 147: 0.93 -0.33 2.24; O 125: 1.94 -1.73 -0.26; Zn 57: 0.39 2.62 0.55; Ga 21: 1.52 -1.92 1.54; O 102: 2.14 2.14 -0.23; O 153: -2.08 -1.23 1.89; O 142: -0.01 -2.97 1.18; O 81: -3.23 -0.05 -0.93; Zn 54: -3.01 -1.58 0.25; O 104: -2.09 -2.80 -0.99; O 135: -1.06 1.01 3.70; O 132: 0.36 -3.13 -2.47; Zn 59: -0.99 2.26 -3.30", "about_this_form": ["A wider search in r²SCAN has since found a lower form at this site and charge.", "The perfect film here is a lower form of the cell, to which the search for this defect led, though the drawn atoms are the first form's.", "Its H is bonded as at charge +1, and metals nearby trap the two further electrons. Except in Ga-rich films with no In, such forms nearly always lie over their site's form at +1 in HSE06, even with the Fermi level at the conduction edge.", "The film doesn't go back once this defect is undone, so its changes include a lasting rearrangement."], "atoms": [{"line": "O 1s of atom 133", "is": "a hydroxyl's O", "neighbours_(and_how_many_O_each_metal_has)": "Zn at 2.05 Å (3 O), Zn at 2.08 Å (5 O), Zn at 2.16 Å (5 O); H at 0.968 Å", "from_the_defect_Å": 0.97, "in_the_perfect_film": "Zn at 1.88 Å (4 O), Zn at 1.90 Å (4 O), Zn at 2.03 Å (5 O), Zn at 2.36 Å (5 O)", "moved_from_there_Å": 1.36, "initial-state_shift_in_r²SCAN_eV": 0.67, "of_which_the_change_from_the_perfect_film_eV": 0.78, "shift_with_the_hole_eV": {"r²SCAN": 1.07, "LAK": 1.2, "HSE06": 1.07}}, {"line": "Zn 2p of atom 59", "is": "a metal with a share of the trapped electrons", "neighbours": "O at 1.98, 2.04 and 2.23 Å; nearest metal Zn at 2.34 Å", "from_the_defect_Å": 4.12, "in_the_perfect_film": "O at 1.90, 1.95, 1.98 and 2.11 Å; nearest metal Ga at 2.79 Å", "moved_from_there_Å": 1.14, "s_electrons_gained_in_r²SCAN": 0.1, "initial-state_shift_in_r²SCAN_eV": 0.26, "of_which_the_change_from_the_perfect_film_eV": 0.3, "shift_with_the_hole_eV": {"r²SCAN": -0.46, "LAK": -0.5, "HSE06": -0.6}}, {"line": "Zn 2p of atom 68", "is": "a metal with a share of the trapped electrons", "neighbours": "O at 1.97, 2.05 and 2.22 Å; nearest metal Zn at 2.34 Å", "from_the_defect_Å": 2.39, "in_the_perfect_film": "O at 1.88, 1.92, 2.06 and 2.15 Å; nearest metal Zn at 2.74 Å", "moved_from_there_Å": 0.72, "s_electrons_gained_in_r²SCAN": 0.1, "initial-state_shift_in_r²SCAN_eV": 0.32, "of_which_the_change_from_the_perfect_film_eV": -0.17, "shift_with_the_hole_eV": {"r²SCAN": -0.4, "LAK": -0.42, "HSE06": -0.53}}], "other_atoms_within_4_Å": {"columns": "the atom (and its neighbours), its distance from the defect in Å, its initial-state shift in r²SCAN, and the change in that from the perfect film, in eV", "rows": ["Zn 35 (4 O) 2.16 -0.13 0.36", "O 84 (GaZn3) 2.24 0.62 0.23", "Zn 48 (5 O) 2.35 0.02 0.24", "Zn 26 (5 O, was 4 O) 2.38 -0.14 -0.10", "O 147 (GaZn2) 2.45 -0.17 0.21", "O 125 (GaZn3) 2.61 -0.35 -0.52", "Zn 57 (4 O, was 5 O) 2.70 0.29 0.28", "Ga 21 (4 O) 2.89 -0.35 -0.01", "O 102 (GaZn3) 3.03 0.48 0.46", "O 153 (GaZn2) 3.07 -0.64 0.00", "O 142 (Ga2Zn2) 3.19 -0.18 0.01", "O 81 (Zn4) 3.36 -0.04 0.07", "Zn 54 (4 O) 3.40 -0.51 -0.42", "O 104 (Zn4) 3.63 -0.49 -0.41", "O 135 (GaZn3) 3.98 -0.37 0.30", "O 132 (Zn4) 4.00 -0.29 -0.08"]}, "initial-state_shifts_in_r²SCAN_of_the_cell's_83_O_other_than_a_hydroxyl's": {"mean_change_from_the_perfect_film_of_the_10_within_4_Å_eV": 0.03, "greatest_eV": {"here": 0.88, "at_the_same_sites_in_the_perfect_film": 1.26}, "number_over_+0.8_eV": {"here": 1, "at_the_same_sites_in_the_perfect_film": 2}}, "rough_addition_to_the_shifts_beside_the_defect_if_it_were_alone,_with_no_background_or_free_carriers,_as_a_point_charge_in_the_film's_calculated_static_permittivity_eV": -0.26, "mean_seconds_for_one_hole_on_16_vCPUs,_with_the_last_two_starting_from_r²SCAN's_orbitals": {"the start in PBEsol": 235, "r²SCAN": 300, "LAK": 289, "HSE06": 2285}, "run_times": ["r²SCAN ground state, with core levels and field gradients, in VASP, 2 runs (156 to 157 atoms): 408 to 518 s each on 16 vCPUs (Intel Xeon).", "single points with a core hole in r²SCAN, then LAK, then HSE06, in VASP, 3 runs (157 atoms): 2,903 to 3,527 s each on 16 vCPUs (AMD EPYC, Intel Xeon).", "LAK ground state, with core levels and field gradients, in VASP (157 atoms): 607 s on 16 vCPUs (Intel Xeon).", "HSE06 ground state, with core levels and field gradients, in VASP (157 atoms): 2,994 s on 16 vCPUs (AMD EPYC)."]}